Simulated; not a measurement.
{"formula": "SrCaCuGeSi2", "space_group": "Fmmm", "property": "surface energy and work function", "of": {"face": "(0 1 0)", "terminations": ["0.5 Sr (out of SrCa), with CuGeSi2 at 2.31 Å beneath it as cut", "Sr0.5Ca (out of SrCa), with CuGeSi2 at 2.28 Å beneath it as cut"]}, "method": {"name": "r²SCAN on a slab", "program": "dft", "known_error": "In our r²SCAN tests, work functions were 0.2 eV too low on average and up to 0.7 (37 faces of 16 crystals), and five elements' mean surface energies within 21% of measurement; compounds' are untested."}, "notes": ["The surface stress is rough: in our test on one face of a metal, it went from 0.8 to 1.9 N/m with the mesh and the thickness.", "The cut isn't flat, but goes round some atoms.", "The slab's two sides differ, so its energy and stress are their means, and any pair of numbers is in the order of the terminations.", "The slab is bare and stoichiometric. A learned potential (PET-OMat) chose its cut and starting positions, from which r²SCAN relaxed it, with its middle held. A reconstruction may have been missed, and no other thickness was tried."], "caution": "Some of these results are doubtful; see the notes after them.", "values": {"mean_surface_energy_J_per_m2": 1.17, "work_function_eV": [1.89, 2.89], "mean_tensile_surface_stress_averaged_over_directions_N_per_m": 0.3, "outer_atoms_move_out_from_slab_middle_A": [{"Sr": -0.34}, {"Ca": -0.33, "Sr": -0.04}]}, "structure": {"cell": {"a": 8.208, "b": 9.044, "c": 14.129}, "sites": [["Sr", "8h", 0, 0.245, 0], ["Ca", "8f", 0.25, 0.25, 0.25], ["Cu", "8i", 0, 0, 0.3366], ["Ge", "8i", 0, 0, 0.1706], ["Si", "16n", 0.2443, 0, 0.416]], "relaxed_in": "r²SCAN", "starting_structure": "a calculated one from the Open Quantum Materials Database", "slab": {"atoms": 36, "thickness_A": 13.6, "surface_cell": {"a": 8.17, "b": 8.17, "gamma": 119.7}}}, "ground_state": {"method": "r²SCAN", "program": "dft", "energy_above_hull_meV_per_atom": 14, "magnetic_order": "none"}, "notes_on_the_results": {"notes": ["Those differ slightly, which adds to the error of any difference between the runs, and can by itself fail a check.", "The cut breaks 13.8 Sr–Si (3.27 Å), 6.9 Ca–Cu (3.29 Å), 6.9 Ca–Ge (3.25 Å), 6.9 Ca–Si (3.26 Å) and 6.9 Sr–Ge (3.27 Å) bonds per nm², for the two new faces together.", "Another cut of this face gives 1.18 J/m²."]}, "run_times": {"this_property": ["The learned potential PET-OMat, first guess at the structure, which DFT may not use (12 atoms): 13 s on 4 vCPUs (AMD EPYC).", "The learned potential PET-OMat, screening and relaxations of candidate slabs, 3 runs (at most 112 atoms): from 26 s (1 face) to 2.4 min (13 faces) on 16 vCPUs (Intel Xeon), summing to 3.4 min.", "r²SCAN relaxation in a fixed cell, 6 runs (cell with vacuum): from 33 s (24 atoms, 36 k-points, 5 steps) to 3.3 min (48 atoms, 20 k-points, 7 steps) on 16 vCPUs, summing to 7.3 min.", "r²SCAN single point, 9 runs: from 19 s (12 atoms, 735 k-points) to 71 s (48 atoms, 42 k-points, cell with vacuum) on 16 vCPUs, summing to 6.0 min.", "r²SCAN single point (36 atoms, 49 k-points, cell with vacuum): 2.5 min on 16 vCPUs (Intel Xeon).", "Together these used 5.1 vCPU-hours.", "These runs were for 6 cuts of its faces together."]}}